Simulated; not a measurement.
{"formula": "Cu2PO4", "space_group": "P-1", "property": "orbital make-up of the electronic states", "method": {"name": "r²SCAN, with Löwdin's projections of the states", "program": "our DFT code", "known_error": "In our tests on 61 crystals, our DFT code and VASP agreed within 0.05 eV on a centre and 1 point on a share nine times in ten, but another choice of orbitals often changes a share by 10 to 60% of itself, and typically moves a centre by 0.1 eV, or by 0.3 for an early metal's d and 0.7 for a metal's p."}, "notes": ["Our DFT code projects the states on free atoms' orbitals, made orthogonal by Löwdin's method, and our own script averages over energy, so counts and shares are approximate.", "A shell's centre is the mean energy of the middle 80% of its filled states, over all its element's atoms, and its marks are the means around their 10% and 90% points. Its count includes its share of the bonds, so a formally empty shell has one too.", "What a shell has below the lowest energy that is counted, as in the 2s bands of N, O and F, is left out, so its count can be short.", "Energies are from the Fermi level, and states are counted down to −12 eV. A shell may have gaps between its marks, so its centre is a mean and needn't be a level. Weight in a distant band can pull a mark far out, and the centre too.", "Densities of states are of both spins, and are converged to about 5%, except beside narrow peaks and in dips. Those at the Fermi level are averaged over about 0.1 eV, so beside a steep edge they take in its tail.", "The rest of the states lies in shells that aren't named, such as most elements' outer s, or in no orbital, as between the atoms. Most metals' empty p shells aren't projected on, so their neighbours' counts and shares take in part of that weight.", "The remaining notes are on the crystal's structure and ground state.", "r²SCAN binds monovalent Cu in oxides too weakly against divalent Cu and the metal, by about 0.1 eV for each Cu atom in our test against measurement. So it makes Cu₂O unstable against CuO and Cu, though the real one is stable.", "Without a U, r²SCAN can turn an insulating oxide or halide with moments into a metal.", "r²SCAN can give a metal moments that are too large, or that the real one lacks, and can choose the wrong order."], "values": {"filled_shells": {"Cu 3d": {"electrons_per_atom": 9.4, "centre_eV": -2.16, "lower_mark_eV": -4.7, "upper_mark_eV": -1.0}, "P 3p": {"electrons_per_atom": 1.1, "centre_eV": -7.5, "lower_mark_eV": -8.6, "upper_mark_eV": -3.9}, "O 2p": {"electrons_per_atom": 5.1, "centre_eV": -5.4, "lower_mark_eV": -8.8, "upper_mark_eV": -2.3}}, "states_at_the_fermi_level_per_eV_per_atom": 0.18, "mean_states_per_eV_per_atom_in_ranges_from_the_fermi_level": {"−1.5 to 0 eV": 0.63, "−0.3 to 0 eV": 0.14, "0 to 0.3 eV": 0.25, "0 to 1.5 eV": 0.096}, "shares_at_the_fermi_level_percent": {"Cu 3d": 76, "O 2p": 16, "P 3p": 1, "the rest": 7}, "states_at_the_fermi_level_per_eV_per_atom_of_its_element": {"Cu 3d": 0.47, "P 3p": 0.01, "O 2p": 0.051}}, "structure": {"cell": {"a": 5.999, "b": 6.2, "c": 9.27, "alpha": 74.13, "beta": 84.31, "gamma": 79.59}, "sites": [["Cu", "2i", 0.026, 0.1162, 0.2286], ["Cu", "2i", 0.192, 0.3272, 0.4709], ["Cu", "2i", 0.4356, 0.1856, 0.8485], ["Cu", "2i", 0.4515, 0.6164, 0.8666], ["P", "2i", 0.1209, 0.6989, 0.1164], ["P", "2i", 0.2901, 0.805, 0.5019], ["O", "2i", 0.1245, 0.2561, 0.8305], ["O", "2i", 0.1337, 0.6453, 0.4783], ["O", "2i", 0.151, 0.7132, 0.9452], ["O", "2i", 0.1947, 0.0495, 0.4091], ["O", "2i", 0.2416, 0.4608, 0.1996], ["O", "2i", 0.245, 0.885, 0.1451], ["O", "2i", 0.2783, 0.8024, 0.6685], ["O", "2i", 0.4731, 0.2619, 0.5614]], "relaxed_in": "r²SCAN", "starting_structure": "a calculated one from the Materials Project"}, "ground_state": {"method": "r²SCAN", "program": "our DFT code", "energy_above_hull_meV_per_atom": 24, "magnetic_order": "ferrimagnetic", "kind_of_order_is_decided_in_this_method": false}, "notes_on_the_results": {"notes": ["Within 1.5 eV of the Fermi level the density of states, per eV and atom and averaged over about 0.1 eV, is highest (1.39) at −1.15 eV. It stays above half of that from −2.93 to −0.88 eV. Within 1.5 eV of the Fermi level it is lowest (0.000) at +1.30 eV.", "The remaining notes are on the crystal's structure and ground state.", "The ground state's Fermi level lies about 0.8 eV below a gap of about 0.9 eV, with 4 holes between them for every 28 atoms."]}, "run_times": {"this_property": ["Our DFT code, r²SCAN single point with density of states (28 atoms, 144 k-points, 968-point k-mesh for the density of states, spin-polarised): 4.7 min on 16 vCPUs (AMD EPYC)."]}}